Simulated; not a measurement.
{"formula": "Bi2Pt2O7", "space_group": "Fd-3m", "property": "point defect", "of": {"defect": "Bi vacancy"}, "method": {"name": "r²SCAN supercell at one k-point, searched from several starting structures in PBEsol, corrected for its size, and set against HSE06's band edges", "program": "VASP 6.6.1, with our DFT code for the band edges and the permittivity, and pydefect 0.10.1 for the correction"}, "notes": ["Only the nearest neighbours are listed, so longer bonds may be left out.", "The remaining notes are on the crystal's structure and ground state.", "The ground state's two gaps alone don't show whether spin–orbit coupling has inverted the bands.", "With spin–orbit coupling a gap in r²SCAN is usually too narrow, unless the bands are inverted, so it needn't be nearer the real one than the gap without."], "caution": "Some of these results are doubtful; see the notes after them.", "structure": {"origin_choice": 2, "cell": {"a": 10.423}, "sites": [["Bi", "16c", 0, 0, 0], ["Pt", "16d", 0.5, 0.5, 0.5], ["O", "8a", 0.125, 0.125, 0.125], ["O", "48f", 0.4183, 0.125, 0.125]], "relaxed_in": "r²SCAN", "starting_structure": "a calculated one from the Materials Project"}, "values": {"host_band_gap_eV": 2.09, "stable_charges": [0, -1, -2, -3], "transition_levels": [{"charges": "0/-1", "above_valence_band_eV": 0.02, "below_conduction_band_eV": 2.07, "kind": "shallow acceptor"}, {"charges": "-1/-2", "above_valence_band_eV": 0.13, "below_conduction_band_eV": 1.96}, {"charges": "-2/-3", "above_valence_band_eV": 0.19, "below_conduction_band_eV": 1.9, "kind": "shallow acceptor"}], "formation_energy_with_fermi_level_at_valence_band_top_eV": {"0": 3.64, "-1": 3.66, "-2": 3.79, "-3": 3.98}, "formation_energy_with_fermi_level_in_mid_gap_eV": 0.84, "growth_for_these_energies": {"chemical_potentials_from_elements_at_0_K_eV": {"Bi": -1.58}, "in_equilibrium_with": ["the phases into which the crystal would decompose, in its place", "solid Bi₂O₃ from the Materials Project", "solid BiPt₂O₄ from our own calculations", "solid Bi₃Pt₃O₁₁ from the Materials Project"]}}, "ground_state": {"method": "r²SCAN", "program": "our DFT code", "energy_above_hull_meV_per_atom": 11, "magnetic_order": "none"}, "notes_on_the_results": {"notes": ["Charges from +1 to −3 were calculated, in a supercell of 88 atoms whose images lie 10.4 Å apart. There, at one mean-value k-point, away from Γ, VASP relaxed 19 defect structures with PBEsol, and then, with r²SCAN, the best at each charge that the defect held. A relaxation stops, often at its first step in the second functional, once it is predicted to gain under 4 meV more in the first or 8 meV in the second, and that gain is counted. One that runs out of steps may have up to 50 meV left. The size correction (after Kumagai and Oba) uses a static permittivity of 34.", "Aligned by the mean electrostatic potential, HSE06's valence-band top lies 0.71 eV below r²SCAN's, and its conduction-band bottom 0.39 eV above r²SCAN's, whose gap is 0.99 eV with the supercell's settings. These values leave out spin–orbit coupling, which narrows the ground state's gap by 0.25 eV. Unless it is said below, a deep level stays put while those edges move, so its depth changes by that edge's shift.", "The level (0/−1) is shallow: no deeper state of its hole was found by a search that began in PBEsol, and a hydrogen-like model with a calculated band mass of 1.8 free-electron masses binds it by roughly 0.021 eV. The level (−2/−3) is shallow: no deeper state of its hole was found by a search that began in PBEsol, and a hydrogen-like model with a calculated band mass of 1.8 free-electron masses binds it by roughly 0.19 eV.", "At a charge of −3, its 8 nearest O (at first 2.26 to 2.54 Å away) move by up to 0.1 Å outwards and 0.2 Å inwards. At a charge of −1, one O atom nearby moves 1.7 Å, and then has 1 O at 1.47 Å.", "By these energies the crystal can't form from O₂ at 1000 K and 1 bar (−1.10 eV for O), so, of the growths that its competing phases allow, the one that needs the least of that gas is taken, whether or not it is the best. These energies put the crystal 11 meV per atom above its competing phases of other formulas, which is within the functional's error, so it is taken as level with them, which narrows the chemical potentials' range or fixes them.", "At a charge of −1 or above, the vacancy's holes can bond the anions around it in many ways. So further starting structures brought those anions together, or moved one towards the empty site. The most promising new structures, if any, were also relaxed in r²SCAN, and count where it finds them clearly lower. A still lower one isn't ruled out. This method can miss carriers that trap themselves on low-spin Co in its oxides, so it may miss one on Pt here, and a shallow level may in truth be deep.", "With the Fermi level less than 0.76 eV below the conduction-band bottom its energy is below zero, so it would form until it had pushed the Fermi level back.", "The remaining notes are on the crystal's structure and ground state.", "In our tests on compounds of Rh, Ir, Pd, Pt or Au with oxygen or a halogen, so narrow a gap in r²SCAN was typically 45 to 65% narrower than HSE06's, which may itself be too wide."], "on_the_method": {"known_error": "This sort of defect wasn't checked systematically, but donors' levels deeper than 0.1 eV were 0.4 eV from measured ones on average, and anion vacancies' 0.6 eV; formation energies were 0.5 eV off for Schottky and Frenkel pairs, nearly all in halides, and a like calculation of neutral oxygen vacancies was 0.8 eV off."}}, "run_times": {"this_property": ["Our DFT code, HSE06 single point (22 atoms, 4×4×4 k-mesh): 23 s on 16 vCPUs (AMD EPYC).", "Our DFT code, r²SCAN single point with band energies (22 atoms, 4×4×4 k-mesh, bands at 4 k-points): 14 s on 4 vCPUs (Intel Xeon).", "Our DFT code, r²SCAN DFPT Γ-point phonons, permittivity and Born charges with their ground state (22 atoms, 5×5×5 k-mesh, further k-points of its own for the field's response): 86 s on 16 vCPUs (AMD EPYC).", "Our DFT code, r²SCAN DFPT Γ-point phonons with their ground state (22 atoms, 7×7×7 k-mesh): 2.9 min on 16 vCPUs (AMD EPYC).", "pydefect, finite-size charge corrections, 20 runs: 1 to 3 s each on 4 vCPUs (AMD EPYC), summing to 41 s.", "Its runs, timed or not, include those on the perfect crystal, and any on an element, but not those behind its hull of competing phases."]}}